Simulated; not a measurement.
{"solid": "Hf5Si3", "about": "A crystal that was calculated as a possible film or rival in conductors' atomic layer deposition. It may be unstable, or no solid at these temperatures. It was relaxed from a database's structure, with no shaking. No other forms were searched, so this needn't be the lowest or the usual one.", "method": "Plane-wave PAW DFT, with no Hubbard U or spin–orbit coupling. rev-vdW-DF2 made the structures, and the other functionals are single points on those. Each energy had a search for lower electronic states, and is extrapolated to no smearing. optB88-vdW is close kin to rev-vdW-DF2, so their agreement shows little, and RPBE has no dispersion, which leaves layered and molecular crystals strained or unbound. Every functional's thermal terms come from rev-vdW-DF2's harmonic phonons (by phonopy), at a fixed volume, with no electronic, magnetic or configurational entropy. Melting, sublimation and other changes of phase are ignored.", "lab_check": "Against 26 measured enthalpies of formation of silicides and aluminides, the mean absolute error was 0.032 eV an atom (5.9% of the mean size) in rev-vdW-DF2, 0.046 (8.6%) in r²SCAN+rVV10, 0.049 (9.1%) in optB88-vdW and 0.026 (4.8%) in RPBE. In rev-vdW-DF2, 226 differences between them of over 0.1 eV an atom (0.29 on average) were 15% off, and 100% had the right sign. So rev-vdW-DF2 met our pass mark (0.07 eV an atom and 15%, with differences under 50% off and 85% right in sign). Other solids weren't checked.", "formation_in_eV_an_atom": {"from": "solid Hf and solid Si", "static_energy": {"rev-vdW-DF2": -0.727, "r²SCAN+rVV10": -0.805, "optB88-vdW": -0.673, "RPBE": -0.719}, "agreement_on_that": "The methods agree on the sign, and range over 0.13 eV an atom, or 18% of their mean.", "enthalpy_at_298_K": {"rev-vdW-DF2": -0.728, "r²SCAN+rVV10": -0.806, "optB88-vdW": -0.673, "RPBE": -0.72}, "free_energy_at_200_°C": {"rev-vdW-DF2": -0.714, "r²SCAN+rVV10": -0.792, "optB88-vdW": -0.659, "RPBE": -0.706}, "free_energy_at_300_°C": {"rev-vdW-DF2": -0.711, "r²SCAN+rVV10": -0.789, "optB88-vdW": -0.657, "RPBE": -0.703}, "free_energy_at_400_°C": {"rev-vdW-DF2": -0.709, "r²SCAN+rVV10": -0.786, "optB88-vdW": -0.654, "RPBE": -0.7}}, "in_rev-vdW-DF2": {"space_group": "P6_3/mcm (193)", "volume_in_Å³_an_atom": 18.34, "shortest_distances_in_Å": {"Hf–Hf": 2.74, "Hf–Si": 2.697, "Si–Si": 3.235}, "structure": {"cell": {"a_Å": 7.863, "b_Å": 7.863, "c_Å": 5.479, "alpha": 90.0, "beta": 90.0, "gamma": 120.0}, "fractional_positions": "Hf 0.0000 0.7482 0.7500; Hf 0.0000 0.2518 0.2500; Hf 0.7482 0.7482 0.2500; Hf 0.7482 0.0000 0.7500; Hf 0.2518 0.2518 0.7500; Hf 0.2518 0.0000 0.2500; Hf 0.3333 0.6667 0.5000; Hf 0.6667 0.3333 0.0000; Hf 0.6667 0.3333 0.5000; Hf 0.3333 0.6667 0.0000; Si 0.3906 0.0000 0.7500; Si 0.3906 0.3906 0.2500; Si 0.0000 0.6094 0.2500; Si 0.0000 0.3906 0.7500; Si 0.6094 0.6094 0.7500; Si 0.6094 0.0000 0.2500"}, "phonons": {"atoms_in_the_supercell": 48, "highest_in_cm⁻¹_with_no_LO–TO_splitting": 371, "zero_point_energy_in_eV_an_atom": 0.035, "entropy_at_298_K_in_J/K_a_mole_of_formula_units": 256.3}}, "run_times": ["rev-vdW-DF2 relaxation of a crystal (16 atoms): 11 s on 16 vCPUs (AMD EPYC).", "rev-vdW-DF2 single point, with a search for lower electronic states (16 atoms): 27 s on 16 vCPUs (AMD EPYC).", "r²SCAN+rVV10 single point, with a search for lower electronic states (16 atoms): 129 s on 16 vCPUs (AMD EPYC).", "optB88-vdW single point, with a search for lower electronic states (16 atoms): 27 s on 16 vCPUs (AMD EPYC).", "RPBE single point, with a search for lower electronic states (16 atoms): 27 s on 16 vCPUs (AMD EPYC).", "rev-vdW-DF2 forces for phonopy's finite displacements, in the DFT code (48 atoms): 322 s on 16 vCPUs (Intel Xeon)."]}